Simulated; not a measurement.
{"formula": "K2CuCl4·2H2O", "space_group": "P4_2/mnm", "property": "band gap", "method": {"name": "HSE06, without phonons or spin–orbit coupling", "program": "dft", "known_error": "In our tests on nine magnetic oxides of copper, HSE06's gap was always wider than the measured one, by 1.4 eV on average."}, "notes": ["The least direct gap is taken within one spin.", "Excitations within a partly filled d shell can absorb light far below this gap.", "The remaining notes are on the crystal's structure and ground state.", "r²SCAN can choose the wrong magnetic order, or give one to a crystal that really has none."], "values": {"band_gap_eV": 3.39, "gap_type": "between opposite spins", "valence_top_at": "Γ", "conduction_bottom_at": "Γ", "least_direct_gap_eV": 3.72, "least_direct_gap_at": "Γ", "sizes_of_the_largest_moments_within_atomic_spheres_μB": {"Cu": 0.74}}, "structure": {"cell": {"a": 7.433, "c": 7.878}, "sites": [["K", "4d", 0, 0.5, 0.25], ["Cu", "2a", 0, 0, 0], ["O", "4e", 0, 0, 0.2471], ["H", "8j", 0.0757, 0.0757, 0.3201], ["Cl", "4f", 0.2164, 0.2164, 0], ["Cl", "4g", 0.2769, 0.7231, 0]], "relaxed_in": "r²SCAN", "starting_structure": "a measured one from the Crystallography Open Database"}, "ground_state": {"method": "r²SCAN", "program": "dft", "energy_above_hull_meV_per_atom": 3, "band_gap_eV": 1.51, "magnetic_order": "ferromagnetic"}, "notes_on_the_results": {"notes": ["The valence top is in the majority spin, and the conduction bottom in the other."]}, "run_times": {"this_property": ["HSE06 single point with band energies (26 atoms, 3×3×3 k-mesh, bands at 6 k-points, spin-polarised): 82 s on 16 vCPUs (AMD EPYC)."]}}